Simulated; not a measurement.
{"formula": "NiCu", "space_group": "P4/mmm", "property": "vacancy", "of": {"defect": "Cu vacancy", "charge": 0}, "method": {"name": "r²SCAN supercell, relaxed in a fixed cell", "program": "our DFT code", "known_error": "In 25 pure metals the vacancy's energy was 0.3 eV from the measured one on average and up to 1.1 eV off; no alloy or metallic compound was checked, and of magnetic compounds only two oxides, whose O vacancies were 0.3 and 0.9 eV too high."}, "notes": ["It is in a ferromagnetic supercell of 64 atoms that repeats every 9.9 Å."], "caution": "Some of these results are doubtful; see the notes after them.", "values": {"formation_energy_with_its_atom_put_in_its_element_eV": 1.6, "the_same_with_no_atom_moved_eV": 1.67, "element_as": "fcc Cu (space group Fm-3m)", "change_of_net_moment_muB": 1.0}, "structure": {"cell": {"a": 2.484, "c": 3.531}, "sites": [["Ni", "1a", 0, 0, 0], ["Cu", "1d", 0.5, 0.5, 0.5]], "relaxed_in": "r²SCAN", "starting_structure": "an ordered model of a disordered alloy, made by putting other elements into a structure from the Materials Project or the Crystallography Open Database and relaxing it with the learned potential PET-OMat"}, "ground_state": {"method": "r²SCAN", "program": "our DFT code", "energy_above_hull_meV_per_atom": 80, "magnetic_order": "ferromagnetic"}, "repeats": [{"of": "a vacancy", "report": ["Vacancy of Cu, by VASP in r²SCAN, with the atoms where our DFT code left them: 1.59 eV, against fcc Cu (space group Fm-3m). It changes the crystal's net moment by +1.02 μB.", "It ran on the relaxation's k-points, where it gave 1.55 eV, and takes the first calculation's correction for finer ones. Its own bands weren't checked for crowding by electrons or holes.", "The repeat keeps the first calculation's atoms and supercell, so it doesn't show whether a lower form was missed, or test the supercell's size."]}], "notes_on_the_results": {"notes": ["Relaxing moves the nearest atoms: 4 Cu by 0.05 Å inwards on average; 8 Ni by 0.03 Å inwards on average.", "A learned potential (PET-OMat) gave DFT its first guess, and found no other low minimum by pushing the atoms around this vacancy.", "The crystal lies above a mixture that has elemental Cu, so Cu's chemical potential in it may be above the element's, which would raise the energy by as much.", "The remaining notes are on the crystal's structure and ground state.", "Another structure of this formula, one from the Materials Project in space group R-3m, lies 41 meV per atom below the crystal.", "DFT often gives a metal weak moments that the real one lacks, so this one's may not be real."]}, "run_times": {"this_property": ["The learned potential PET-OMat, relaxations of a supercell with a vacancy (63 atoms, 1 defect position): 21 s on 16 vCPUs (Intel Xeon).", "Our DFT code, r²SCAN relaxation in a fixed cell, 2 runs (3×3×3 k-mesh, spin-polarised, 4 steps): 66 s (64 atoms) and 73 s (63 atoms) on 16 vCPUs (AMD EPYC).", "Our DFT code, r²SCAN single point, 2 runs (2 atoms, spin-polarised): 7 s (864 k-points) and 24 s (6,400 k-points) on 4 vCPUs (AMD EPYC).", "Our DFT code, r²SCAN single point, 2 runs (63 atoms, spin-polarised): 62 s (3×3×3 k-mesh) and 5.2 min (200 k-points) on 16 vCPUs (AMD EPYC).", "Together these used 2.4 vCPU-hours.", "Its runs, timed or not, include those on the perfect crystal, but not any shared ones behind its element's energy."]}}